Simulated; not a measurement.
{"fragment": "MoOBr3", "formula": "MoOBr3", "face": "tetragonal MoSi₂(110)", "about": "Part of a network of reactions for the thermal atomic layer deposition of MoSi2 on itself. The slab was cut from the crystal at rev-vdW-DF2's lattice (a = 3.215, c = 7.867 Å), and is 6.8 Å thick, with its lowest 50% of atoms held and Mo and Si outermost. In rev-vdW-DF2 its surface energy is 8% above that of the lowest face that was tried, (112), at chemical potentials midway between those of the film's equilibria with its two neighbouring solids. In rev-vdW-DF2's tests of this slab with Cl, CO and an adatom, a finer k-mesh than the energies' moved an energy of adsorption by up to 0.005 eV (0.2%), a wider cell (where the site was the same) by 0.007 eV (0.3%), and more held layers by 0.04 eV (2.1%), where the percentages are of those energies' mean size. The film is taken to be this form of the crystal, though it may grow in another, or be amorphous.", "method": "Plane-wave PAW DFT. rev-vdW-DF2 made the structures and vibrations, from starts that learned potentials proposed, and r²SCAN+rVV10, optB88-vdW and RPBE are single points on those structures. optB88-vdW is close kin to rev-vdW-DF2, so their agreement shows little, and RPBE has no dispersion, so it binds large fragments too weakly. A star marks what is adsorbed. Each fragment is alone in its cell on a clean face, where a film that grows is crowded and rough. Energies are electronic, with no zero-point energy unless they say so. The slab is Mo28Si56, with its lowest 42 atoms held, in a cell of 1.25 nm² by 22.5 Å, with a dipole correction. Its k-mesh is 2×2 shifted for structures and 3×3 for energies, which are extrapolated from a Gaussian smearing of 0.2 eV. Each energy had a search for lower electronic states. rev-vdW-DF2's also tested for a magnet, and the other methods have spin only where it found one. Free molecules and solids were relaxed in rev-vdW-DF2 too, in cells and meshes of their own, and each method has one cutoff for them and the slab. Atoms count as bonded within 1.22 times the sum of their covalent radii plus 0.1 Å, and hollows of different stacking aren't told apart. Wavenumbers are with the slab held still, so by the reduced mass the stretch of a bond to one of its atoms is too low, by up to about half where that atom is much the lighter.", "search": "The learned potential PET-MAD relaxed 112 starts, which were made by docking it at random sites. It then tried 96 changes to the lowest. Another learned potential relaxed 144 more starts. DFT relaxed 4 of the proposed structures.", "known_errors": ["Against 9 binding energies of H, O and small molecules on Ru, Rh and Ir, derived from measurements, the mean absolute error was 0.33 eV (29% of the mean size) in rev-vdW-DF2, 0.49 (43%) in r²SCAN+rVV10, 0.33 (29%) in optB88-vdW and 0.29 (25%) in RPBE. In rev-vdW-DF2, all of them were too strong. RPBE's error is mostly that of NH₃ and two alkanes, which it binds too weakly or not at all. In rev-vdW-DF2, 7 differences between them of over 0.2 eV (0.61 on average) were 25% off, and 100% had the right sign. So rev-vdW-DF2 missed our pass mark (0.2 eV and 25%, with differences under 50% off and 85% right in sign). Trends between faces are barely tested. No measured case had a halogen, a precursor or a large ligand, or was on Mo or a compound.", "In all 26 whole reactions that were checked against tabulated enthalpies (of metal halides, carbonyls and RuO₄), all four methods put the way from the gaseous precursor to the film too far uphill, by a mean 1.6 to 1.9 eV a molecule (47% to 57% of the mean size). Their spread doesn't show this error, and how it's shared among the steps is unknown.", "A random 75 early fragments were searched again, about three times as hard and from another seed. In rev-vdW-DF2 that found a state over 0.1 eV lower (3% of a mean formation energy) in 6 of them, by at most 0.8 eV. The larger ones among them had had about 50 to 65 starts on PET-MAD, where later ones have 112."], "first_starts_that_became_something_else_on_PET-MAD": {"MoOBr2* + Br*": 3, "MoBr3* + O*": 1, "MoOBr* + 2 Br*": 1}, "adsorption_energy_eV": {"reaction": "MoOBr3(g) → MoOBr3*", "unpaired_electrons_in_the_gas": 1, "rev-vdW-DF2": -4.98, "r²SCAN+rVV10": -5.04, "optB88-vdW": -4.89, "RPBE": -2.99, "range": "2.05 eV, 46% of their mean size (0.15 eV without RPBE)", "signs": "agree"}, "formation_energy_eV": {"reaction": "Mo(solid) + 3 HBr(g) + H2O(g) → MoOBr3* + 2.5 H2(g)", "rev-vdW-DF2": -5.66, "r²SCAN+rVV10": -5.81, "optB88-vdW": -5.92, "RPBE": -3.9, "range": "2.02 eV, 38% of their mean size (0.26 eV without RPBE)", "signs": "agree"}, "desorption": {"about": "Whole, by detailed balance with an ideal gas, assuming that every collision sticks with no barrier, on 15 sites a nm². It may react sooner. The adsorbate's atoms vibrate harmonically on a rigid slab, with imaginary modes and those under 50 cm⁻¹ raised to that, which understates the entropy of what is loosely bound.", "°C": [200, 300, 400], "rev-vdW-DF2_zero_point_change_on_adsorbing_eV": 0.02, "free_energy_of_adsorption_at_10_Pa_eV": {"rev-vdW-DF2": [-3.41, -3.1, -2.79], "r²SCAN+rVV10": [-3.48, -3.17, -2.86], "optB88-vdW": [-3.33, -3.02, -2.71], "RPBE": [-1.43, -1.11, -0.8]}, "log10_rate_constant_per_s": {"rev-vdW-DF2": [-32.7, -23.7, -17.3], "r²SCAN+rVV10": [-33.4, -24.3, -17.8], "optB88-vdW": [-31.9, -23.0, -16.7], "RPBE": [-11.6, -6.2, -2.5], "range": [21.8, 18.1, 15.3], "range_without_RPBE": [1.5, 1.3, 1.1]}}, "in_rev-vdW-DF2": {"bonded": "Mo to 2 Mo and 2 Si; Br to 1 Mo (×2); Br to 1 Mo and 1 Si; O to 1 Mo", "bonds_to_the_slab_Å": {"Mo1–Si(s)": [2.51, 2.51], "Mo1–Mo(s)": [2.88, 3.17], "Br2–Mo(s)": [2.68], "Br3–Si(s)": [2.91], "Br3–Mo(s)": [2.92], "Br4–Mo(s)": [2.92], "O5–Mo(s)": [2.06]}, "own_bonds_Å": {"Mo1–Br2": 2.64, "Mo1–Br3": 2.64, "Mo1–Br4": 2.64, "Mo1–O5": 1.82}, "bader_charge_e": -1.22, "bader_charges_e": {"Mo1": 1.1, "Br2": -0.51, "Br3": -0.45, "Br4": -0.45, "O5": -0.92}, "work_function_eV": {"clean": 4.45, "with_it": 4.83}, "d_band_centre_of_the_bonded_atoms_when_clean_eV": -0.11, "largest_move_of_a_slab_atom_Å": 0.14, "wavenumbers_cm-1": "49 62 66 95 98 106 108 130 138 183 188 217 245 375 679", "poses_and_their_eV_above_it_on_the_structures_mesh": [["Mo to 2 Mo and 2 Si; Br to 1 Mo (×2); Br to 1 Mo and 1 Si; O to 1 Mo", 0.0], ["Mo to 2 Mo and 2 Si; Br to 1 Mo (×3); O to 1 Mo and 1 Si", 0.24], ["Mo to 2 Mo and 2 Si; Br to 1 Mo; Br to 1 Mo and 1 Si (×2); O to 1 Mo", 0.24], ["Mo to 2 Mo and 2 Si; Br to 1 Mo (×3)", 0.5]], "structure_Å": "Mo1 0.00 0.00 2.02; Br2 0.50 2.51 2.66; Br3 -2.53 0.58 2.53; Br4 2.56 -0.43 2.53; O5 -0.35 -1.79 2.07; Si(s) 1.36 -0.04 -0.09; Si(s) -1.27 0.46 -0.09; Mo(s) -0.39 -2.05 0.03; Mo(s) 0.46 2.39 -0.01; Mo(s) -3.79 0.89 -0.08; Mo(s) 3.85 -0.58 -0.08"}, "run_times": ["a search for a fragment's poses with the learned potential PET-MAD (89 atoms): 579 s on 16 vCPUs (AMD EPYC).", "relaxations with a learned potential, and not DFT (89 atoms): 18 s on one shared H100.", "rev-vdW-DF2 relaxation of a slab, 5 runs (84 to 89 atoms): 23 to 207 s each on 16 vCPUs (AMD EPYC, Intel Xeon).", "rev-vdW-DF2 single point on a slab, with a search for lower electronic states, 3 runs (84 to 89 atoms): 35 to 324 s each on 16 vCPUs (AMD EPYC, Intel Xeon).", "r²SCAN+rVV10 single point on a slab, with a search for lower electronic states, 2 runs (84 to 89 atoms): 227 to 251 s each on 16 vCPUs (Intel Xeon).", "optB88-vdW single point on a slab, with a search for lower electronic states, 2 runs (84 to 89 atoms): 50 to 63 s each on 16 vCPUs (AMD EPYC, Intel Xeon).", "RPBE single point on a slab, with a search for lower electronic states, 2 runs (84 to 89 atoms): 44 to 101 s each on 16 vCPUs (AMD EPYC, Intel Xeon).", "rev-vdW-DF2 force constants of an adsorbate by finite differences in the DFT code (89 atoms): 572 s on 16 vCPUs (Intel Xeon)."]}